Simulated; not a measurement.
{"formula": "RuNbO4", "space_group": "I4_1md", "property": "band gap", "method": {"name": "HSE06, without phonons or spin–orbit coupling", "program": "dft", "known_error": "In our one test on a magnet of a 4d or 5d metal HSE06's gap was about 2 eV wider than the measured one, and in 44 magnetic insulators of 3d metals it missed by 0.7 eV on average."}, "notes": ["The least direct gap is taken within one spin.", "HSE06's band edges were sought on its k-mesh, at points where the ground state's bands lie at or near their edges, and where its own levels pointed to a narrower gap. So a place that symmetry doesn't fix is usually taken from those bands, and is only rough.", "An atomic sphere holds only a third to three quarters of a 4d or 5d ion's spin.", "Coordinates of k are in the reciprocal axes of the conventional cell.", "The remaining notes are on the crystal's structure and ground state.", "Without a U, r²SCAN can turn an insulating oxide or halide with moments into a metal.", "r²SCAN can give a metal moments that are too large, or that the real one lacks, and can choose the wrong order."], "caution": "Some of these results are doubtful; see the notes after them.", "structure": {"cell": {"a": 6.793, "c": 5.811}, "sites": [["Ru", "4a", 0, 0, 0], ["Nb", "4a", 0, 0, 0.4724], ["O", "8b", 0, 0.2008, 0.7389], ["O", "8b", 0, 0.2126, 0.2523]], "relaxed_in": "r²SCAN", "starting_structure": "a calculated one from the Alexandria database"}, "values": {"band_gap_eV": 1.24, "gap_type": "indirect", "valence_top_at": "near k = (0.67, 0, 0)", "conduction_bottom_at": "near k = (0, 0, 0.28)", "least_direct_gap_eV": 1.46, "least_direct_gap_at": "near k = (0, 0, 0.46)", "sizes_of_the_largest_moments_within_atomic_spheres_μB": {"Ru": 0.62}}, "ground_state": {"method": "r²SCAN", "program": "dft", "energy_above_hull_meV_per_atom": 18, "band_gap_eV": 0.0, "magnetic_order": "ferromagnetic"}, "notes_on_the_results": {"notes": ["Both edges belong to the minority spin.", "HSE06 can hold up moments and open a false gap in a compound of a 4d or 5d metal that is really a metal, as many ruthenates and molybdates are.", "The structure was relaxed as a metal's, since r²SCAN leaves it no gap.", "The remaining notes are on the crystal's structure and ground state.", "The ground state leaves out spin–orbit coupling, which is strong on Ru, and can change or remove the moments, and with them the order and any gap."]}, "run_times": {"this_property": ["HSE06 single point with band energies, 2 runs (12 atoms, 5×5×5 k-mesh, spin-polarised): 72 s (bands at 9 k-points) and 73 s (bands at 10 k-points) on 16 vCPUs (AMD EPYC)."]}}